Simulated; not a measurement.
{"film": "amorphous In–Ga–Zn oxide (In:Ga:Zn = 2:1:2)", "defect": "one added H", "method": "Plane-wave PAW DFT in VASP 6.6.1, with the potentials In_d, Ga_d_GW, Zn, O and H, at 450 eV, in a periodic amorphous cell of about 72 metal atoms, made self-consistent at the one k-point (¼, ¼, ¼). Each run begins with a rough one in PBEsol, which in a charged cell gives a BRMIX warning, as it starts from neutral atoms. Every run is a single point at a structure that r²SCAN relaxed in our DFT code, in a cell that a learned potential had quenched. A defect's structure is a minimum from a search about one site. It needn't be the lowest there, nor its charge the stable one. The cell has one defect for about 100 O, and a uniform background cancels any charge. Its O are matched to the perfect film's by the least movement, which also names any vacant site, and a distance from the defect is from the nearest of that site and its H. r²SCAN and LAK are meta-GGAs, and HSE06 is a screened hybrid. A shift is a core electron's binding energy, as XPS sees it, less its element's mean in the perfect cell. An initial-state shift has no hole, and is that of the depth of r²SCAN's 1s level, for the metals too. A shift with the hole comes from the cost in total energy of taking an electron from one atom's O 1s, In 3d, Ga 2p or Zn 2p shell and out of the cell, while the valence electrons relax, without spin, and the atoms and the other core electrons are held. That cost less the 1s level's depth is set against its mean over eight O, or two atoms of that metal, drawn at random from the perfect cell, and the difference is added to the initial-state shift. A defect's cell is aligned with the perfect one on the levels of the half of the atoms that lie furthest from the defect. The atoms described are any hydroxyl's O, the nearest metal to any H on metal and, where electrons are trapped, the nearby metal or pair of metals whose spheres gain most s electrons in r²SCAN. Beside an H, those must also match the metals that hold the electrons in our DFT code. If that leaves no O or no metal, the most changed one is added, which is that within 4 Å whose 1s level the defect moves most, up or down. In, Ga and Zn count as bonded to O within 2.65, 2.35 and 2.5 Å, and to H within 2.45, 2.2 and 2.25, and H to O within 1.3.", "film's_making": "The film is modelled by 7 cubic, periodic and stoichiometric cells of 161 atoms, with no surface and no hydrogen of their own. A learned potential cooled each from a melt, at 10 K/ps from 1,900 to 700 K, at no pressure. 1 more of this film's cells was dropped for beginning to crystallise. r²SCAN relaxed the cells to zero pressure, though a cube keeps a shear stress of about 1 GPa, and aged them: it put a vacancy (neutral, and +2) or a proton at each O, or a hydride beside each metal atom, relaxed, undid that and relaxed again, and kept any form that was over 0.04 eV lower with no O–O or metal–metal bond. A wider search can still find lower ones. A sputtered or ALD film isn't made so, and its structure may differ.", "known_errors": "An initial-state shift can have the wrong sign beside a defect: in our first 450 or so defects, r²SCAN's hole added 0.4 to 1.0 eV at a hydroxyl, and took 0.3 to 1.0 eV from a metal with trapped electrons, 0.2 ± 0.1 from a hydride's metal and 0.1 ± 0.2 from an O beside a vacancy. Beside a charged defect that was alone, with no free carriers, the shifts would be roughly 0.2 eV higher for each positive charge and lower for each negative one, which can be 100% of them, and that isn't added. The few drawn atoms leave the zero of the shifts with a hole unsure by about 0.04 eV, or 8% of a shift of 0.5 eV. In five defects' cells, a cutoff of 600 eV or four k-points moved r²SCAN's shifts by at most 0.01 eV, or 2% of their mean size. Between gases, such shifts were within about 5% of those of PySCF with all electrons, though each metal had only two or three gases. No larger cell was tried, and no second code has repeated a film.", "lab_check": "Against hydroxyls' measured O 1s shifts in eight crystalline hydroxides and oxyhydroxides, r²SCAN's were 14% (0.16 eV) off on average, mostly too small, which passes our bar of 25%. LAK's and HSE06's were 12% off. In amorphous InGaZnO₄, ZnGa₂O₄ and ZnAl₂O₄, seven separations of O 1s from a metal's line, less the same in that metal's own oxide, were 92% (0.23 eV) off in r²SCAN, which misses that bar, though the sources themselves scatter by 0.1 to 0.3 eV. The shifts of metal–metal bonds in GaSe and InSe had the right sign and were 33% too small, but are too few for a test. No shift at a vacancy or a hydride was checked.", "series": "XPS shifts: added H atoms in amorphous In–Ga–Zn oxide (In:Ga:Zn = 2:1:2)", "cell": {"name": "cell 7, site 71", "atoms_with_no_defect": "In28 Ga14 Zn28 O91", "side_Å": 12.69, "film's_density_g/cm³": 6.03}, "charge": "−1", "hydrogen_is": "H on metal", "atoms_within_4_Å_of_the_defect_or_described_below,_by_their_numbers_in_this_cell,_xyz_in_Å": "H 161: 0.00 0.00 0.00; In 26: 0.92 -0.16 1.58; In 19: -1.97 -0.30 0.42; Zn 52: -0.19 -0.44 -2.37; O 103: 0.44 1.30 -2.06; O 110: -1.05 0.64 2.19; O 144: 1.17 -1.77 -1.65; Zn 51: 2.12 1.23 -1.22; O 87: -1.32 -2.38 0.43; O 92: -2.05 -0.61 -1.75; O 133: 2.72 0.39 0.45; O 71: 1.22 -2.19 1.77; O 148: -2.65 1.69 -0.34; In 18: -1.03 2.61 -1.55; O 141: -0.23 3.22 0.29; Zn 50: -0.18 -3.05 -1.13; Ga 37: -0.37 -3.21 1.91; O 104: 2.08 0.54 3.21; Zn 49: 3.71 -0.97 -0.56; In 12: -1.17 3.12 2.14; O 130: 2.11 2.79 1.89", "about_this_form": ["This form came from a search for H on metal, which usually isn't the lowest at this charge: in r²SCAN a hydroxyl beside a metal–metal bond is often lower."], "atoms": [{"line": "O 1s of atom 103", "is": "the most changed O within 4 Å", "neighbours_(and_how_many_O_each_metal_has)": "Zn at 1.88 Å (4 O), Zn at 1.88 Å (4 O), In at 2.03 Å (5 O)", "from_the_defect_Å": 2.48, "in_the_perfect_film": "Zn at 1.93 Å (4 O), Zn at 1.95 Å (4 O), In at 2.10 Å (5 O)", "moved_from_there_Å": 1.17, "initial-state_shift_in_r²SCAN_eV": -0.82, "of_which_the_change_from_the_perfect_film_eV": -0.82, "shift_with_the_hole_eV": {"r²SCAN": -0.75, "LAK": -0.79, "HSE06": -0.81}}, {"line": "In 3d of atom 26", "is": "the nearest metal to an H on metal", "neighbours": "O at 2.07, 2.13, 2.20 and 2.21 Å; H at 1.83 Å; nearest metal Ga at 2.94 Å", "from_the_defect_Å": 1.83, "in_the_perfect_film": "O at 2.04, 2.05, 2.10 and 2.15 Å; nearest metal Ga at 2.92 Å", "moved_from_there_Å": 0.13, "initial-state_shift_in_r²SCAN_eV": 0.13, "of_which_the_change_from_the_perfect_film_eV": -0.19, "shift_with_the_hole_eV": {"r²SCAN": 0.01, "LAK": -0.01, "HSE06": -0.01}}], "other_atoms_within_4_Å": {"columns": "the atom (and its neighbours), its distance from the defect in Å, its initial-state shift in r²SCAN, and the change in that from the perfect film, in eV", "rows": ["In 19 (5 O and 1 H, was 5 O) 2.03 -0.01 0.15", "Zn 52 (4 O) 2.42 -0.76 -0.55", "O 110 (In3Zn, was In2Zn) 2.51 0.04 -0.25", "O 144 (InZn2) 2.69 -0.79 -0.01", "Zn 51 (4 O) 2.74 -0.07 -0.20", "O 87 (In2GaZn, was InGaZn) 2.75 -0.24 0.14", "O 92 (InZn3) 2.76 -0.01 0.07", "O 133 (InGaZn2) 2.79 0.34 -0.14", "O 71 (In2Ga) 3.07 -0.20 -0.04", "O 148 (In3Zn) 3.16 0.17 0.00", "In 18 (5 O) 3.20 0.10 -0.17", "O 141 (In2Ga) 3.24 0.04 -0.20", "Zn 50 (4 O) 3.26 -0.20 0.12", "Ga 37 (5 O) 3.75 -0.29 0.06", "O 104 (In3Ga) 3.87 -0.11 0.02", "Zn 49 (4 O) 3.87 0.27 -0.02", "In 12 (5 O, was 4 O) 3.96 -0.01 -0.15", "O 130 (InGa2) 3.97 -0.03 -0.11"]}, "initial-state_shifts_in_r²SCAN_of_the_cell's_91_O": {"mean_change_from_the_perfect_film_of_the_11_within_4_Å_eV": -0.12, "greatest_eV": {"here": 0.8, "at_the_same_sites_in_the_perfect_film": 0.9}, "number_over_+0.8_eV": {"here": 0, "at_the_same_sites_in_the_perfect_film": 1}}, "rough_addition_to_the_shifts_beside_the_defect_if_it_were_alone,_with_no_background_or_free_carriers,_as_a_point_charge_in_the_film's_calculated_static_permittivity_eV": -0.2, "mean_seconds_for_one_hole_on_16_vCPUs,_with_the_last_two_starting_from_r²SCAN's_orbitals": {"the start in PBEsol": 218, "r²SCAN": 332, "LAK": 416, "HSE06": 2277}, "run_times": ["r²SCAN ground state, with core levels and field gradients, in VASP, 2 runs (161 to 162 atoms): 627 to 686 s each on 16 vCPUs (AMD EPYC).", "single points with a core hole in r²SCAN, then LAK, then HSE06, in VASP, 2 runs (162 atoms): 2,749 to 3,740 s each on 16 vCPUs (AMD EPYC, Intel Xeon).", "LAK ground state, with core levels and field gradients, in VASP (162 atoms): 734 s on 16 vCPUs (AMD EPYC).", "HSE06 ground state, with core levels and field gradients, in VASP (162 atoms): 2,816 s on 16 vCPUs (AMD EPYC)."]}